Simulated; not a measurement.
{"formula": "SrMg2Au2", "space_group": "I4/mmm", "property": "Mössbauer parameters", "of": {"nucleus": "197Au"}, "method": {"name": "r²SCAN", "program": "dft", "known_error": "Those of linear gold(I) were 11 to 38% too small, and those of square-planar gold(III) up to 1.9 mm/s off, most of all where the measured one is near zero."}, "notes": ["Spin–orbit coupling is left out, which can move the gradients at and beside Au. In our tests it moved some heavy elements' by next to nothing, and Bi's in Bi₂Se₃ by over half.", "The line was fitted to shifts from −1.47 to +2.45 mm/s, so one outside that range may be further off."], "values": {"sites": {"Au": {"isomer_shift_mm_per_s": null, "quadrupole_splitting_mm_per_s": -1.8, "Vzz_1e21_V_per_m2": -17.0, "asymmetry": 0, "Vzz_axis": "along c (towards a neighbouring Au)"}}}, "structure": {"cell": {"a": 4.369, "c": 12.386}, "sites": [["Sr", "2a", 0, 0, 0], ["Mg", "4d", 0, 0.5, 0.25], ["Au", "4e", 0, 0, 0.3857]], "relaxed_in": "r²SCAN", "starting_structure": "a calculated one from the Open Quantum Materials Database"}, "ground_state": {"method": "r²SCAN", "program": "dft", "energy_above_hull_meV_per_atom": 0, "magnetic_order": "none"}, "notes_on_the_results": {"notes": ["The parameters are for atoms at rest. Velocities are for the γ ray of 77.3 keV. The splitting has the sign of eQVzz, for the ground level's tabulated quadrupole moment Q of +547 mb (Stone, IAEA, INDC(NDS)-0833, 2021).", "At Au the isomer shift comes out as +6.04 mm/s.", "By Löwdin's projections in the DFT code, Au's d orbitals hold 9.78 electrons, and dxy + dx²−y² − (dxz + dyz)/2 − dz² is +0.01, with z along the axis of Vzz. These counts move charge from anions to cations, so they compare only between sites with like neighbours, and to about 0.03 electron. A positive imbalance makes Vzz more positive, but uneven p orbitals, which aren't counted, often outweigh it.", "The isomer shift is against a source in Pt, from the density at the nucleus by a straight line that is fitted to the measured shifts of 12 sites. It misses those by nearly a fifth of their range, so the shift isn't given as a value."]}, "run_times": {"this_property": ["r²SCAN single point with electric field gradients (5 atoms, 4,000 k-points): 62 s on 4 vCPUs (Intel Xeon).", "r²SCAN single point with electric field gradients on a coarser k-mesh as a check (5 atoms, 1,728 k-points): 16 s on 4 vCPUs (Intel Xeon).", "r²SCAN single point (5 atoms, 800 k-points): 12 s on 4 vCPUs (AMD EPYC).", "Together these used 6.0 vCPU-minutes."]}}